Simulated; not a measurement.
{"formula": "BaAgTeF", "space_group": "P4/nmm", "property": "Seebeck coefficient against doping and temperature", "of": {"carriers": "holes"}, "method": {"name": "Boltzmann equation at a constant relaxation time, on r²SCAN's bands with spin–orbit coupling and without rVV10", "program": "The DFT code and BoltzTraP2 26.3.1", "known_error": "In our only tests with gaps over 1 eV in r²SCAN, on three oxides and TiCoSb, whose gaps reach 2.2 eV, it fell short of all 14 measured coefficients, typically by a third. Our checks add no k-points between the lines that a note describes, so a value can occasionally be off by several times what they show, above all where many bands cross near an edge, as in a supercell."}, "notes": ["Each mass is that of one parabolic band with as many holes and the same conductivity or Seebeck coefficient.", "While one sign of carrier conducts, the coefficient depends on how the relaxation time changes with energy, and not on its length. The second set of values has scattering in proportion to the density of states, which in doped crystals missed measurements by more, nearly always falling short, and sometimes had the wrong sign.", "Doping only moves the Fermi level in the static crystal's bands, which is crude at 10²¹ per cm³. Phonon drag and polarons are left out, and whether the crystal can be so doped or so heated isn't calculated.", "The remaining notes are on the crystal's structure and ground state.", "r²SCAN+rVV10 puts Cu's and Ag's filled d levels too high, so such a compound's gap is typically 0.6 to 1.1 eV too narrow, and can close.", "With spin–orbit coupling a gap in r²SCAN+rVV10 is usually too narrow, so it needn't be nearer the real one than the gap without."], "caution": "Some of these results are doubtful; see the notes after them.", "structure": {"origin_choice": 2, "cell": {"a": 4.529, "c": 9.544}, "sites": [["Ag", "2a", 0.75, 0.25, 0], ["Ba", "2c", 0.25, 0.25, 0.3538], ["Te", "2c", 0.25, 0.25, 0.8129], ["F", "2b", 0.75, 0.25, 0.5]], "relaxed_in": "r²SCAN+rVV10", "starting_structure": "a calculated one from the Materials Project"}, "values": {"net_doping_per_cm3": [1e+18, 1e+19, 1e+20, 1e+21], "seebeck_coefficient_microvolt_per_K": {"300 K": [489, 292, 107, 33], "600 K": [562, 364, 173, 63], "900 K": [614, 417, 225, 90]}, "seebeck_coefficient_with_scattering_by_density_of_states_microvolt_per_K": {"300 K": [458, 263, 86, -3], "600 K": [529, 331, 138, 9], "900 K": [569, 371, 176, 26]}, "seebeck_coefficient_by_axis_microvolt_per_K": {"a": {"300 K": [489, 292, 107, 33], "600 K": [562, 364, 173, 63], "900 K": [614, 417, 225, 90]}, "c": {"300 K": [385, 184, -19, 93], "600 K": [486, 291, 151, 140], "900 K": [643, 450, 303, 174]}}, "conductivity_over_relaxation_time_1e18_per_ohm_m_s": {"300 K": [0.045, 0.44, 3.9, 23], "600 K": [0.037, 0.37, 3.4, 22], "900 K": [0.032, 0.32, 3.0, 22]}, "conductivity_over_relaxation_time_by_axis_1e18_per_ohm_m_s": {"a": {"300 K": [0.067, 0.66, 5.9, 34], "600 K": [0.056, 0.56, 5.2, 33], "900 K": [0.048, 0.48, 4.5, 33]}, "c": {"300 K": [0.00057, 0.005, 0.013, 0.22], "600 K": [0.00022, 0.002, 0.012, 0.23], "900 K": [0.00017, 0.0016, 0.014, 0.25]}}, "undoped_seebeck_coefficient_microvolt_per_K": {"900 K": -368}, "undoped_seebeck_coefficient_with_scattering_by_density_of_states_microvolt_per_K": {"900 K": -866}, "undoped_seebeck_coefficient_by_axis_microvolt_per_K": {"a": {"900 K": -166}, "c": {"900 K": -1236}}, "undoped_conductivity_over_relaxation_time_1e18_per_ohm_m_s": {"900 K": 2.6e-05}, "undoped_conductivity_over_relaxation_time_by_axis_1e18_per_ohm_m_s": {"a": {"900 K": 3.2e-05}, "c": {"900 K": 1.5e-05}}, "undoped_carriers_of_each_sign_per_cm3": {"900 K": 280000000000000.0}, "fermi_level_below_the_valence_band_top_eV": {"300 K": [-0.09, -0.02, 0.06, 0.33], "600 K": [-0.23, -0.11, 0.04, 0.32], "900 K": [-0.39, -0.21, -0.01, 0.3]}, "conductivity_mass_in_electron_masses": {"300 K": [0.63, 0.64, 0.71, 1.3], "600 K": [0.75, 0.76, 0.82, 1.3], "900 K": [0.87, 0.88, 0.93, 1.3]}, "seebeck_mass_in_electron_masses": {"300 K": [0.96, 0.95, 0.84, 1.1], "600 K": [0.85, 0.85, 0.82, 1.1], "900 K": [0.85, 0.85, 0.85, 1.1]}, "highest_power_factor_over_relaxation_time_1e10_W_per_m_K2_s": {"300 K": 5.3, "600 K": 10, "900 K": 18}, "doping_at_that_power_factor_per_cm3": {"300 K": 4e+19, "600 K": 1e+20, "900 K": 1e+21}, "seebeck_coefficient_at_that_power_factor_microvolt_per_K": {"300 K": 168, "600 K": 167, "900 K": 90}, "with_a_coefficient_of_at_least_100_microvolt_per_K": {"highest_power_factor_over_relaxation_time_1e10_W_per_m_K2_s": {"900 K": 18}, "doping_at_that_power_factor_per_cm3": {"900 K": 8e+20}, "seebeck_coefficient_at_that_power_factor_microvolt_per_K": {"900 K": 100}}, "gap_of_these_bands_eV": 1.93}, "ground_state": {"method": "r²SCAN+rVV10", "program": "dft", "energy_above_hull_meV_per_atom": 0, "magnetic_order": "none"}, "notes_on_the_results": {"notes": ["The bands have a gap of 1.93 eV, against a gap of 2.14 eV without spin–orbit coupling.", "Within 0.3 eV of their top, the valence bands have maxima at Γ (one valley).", "The sums count the calculated bands' states within 1.2 eV of the band edges, with BoltzTraP2's limit on the Fermi function's argument (fd._FD_XMAX) set to 60. For the second set, our script finds the mean squared velocity at each energy in bins of 0.005 meV, on up to eight randomly shifted k-meshes.", "BoltzTraP2 interpolated the bands from 193 k-points that symmetry leaves distinct, and misses further points near the edges by about 1 meV. The crystal's lattice planes lie up to 9.5 Å apart, so each k-point near a band edge was put on a line of 12 across the zone, at right angles to those planes. As a check, the sums were repeated with lines of half as many, and with a Fourier series that is smoother from one line to the next, each time with other random shifts. That changes the given tables of Seebeck coefficients and conductivities by 3% or less, with a coefficient's size taken as at least 86 μV/K and at most 500.", "The undoped values hang on the gap, and the coefficient above all on the assumption that electrons and holes have the same relaxation time. At 900 K they hold only for a perfect crystal, since a real one's defects can outnumber so few carriers. At 300 and 600 K so few carriers cross the gap that they aren't given.", "The values without an axis are for grains of all orientations side by side. It can conduct under 5% as well along c as it does at best, so the coefficient there is of little use.", "The highest power factor is sought among the dopings of 10¹⁷ to 10²¹ per cm³ that give the coefficient the carriers' own sign, and leave the Fermi level within 0.5 eV of the gap. At 900 K it is still rising at one of those limits. At 900 K its coefficient is under 100 μV/K in size, so the carriers' own conduction of heat would leave a poor thermoelectric."]}, "run_times": {"this_property": ["r²SCAN single point, 2 runs (8 atoms): 11 s (75 k-points) and 11 s (192 k-points) on 4 vCPUs (AMD EPYC).", "r²SCAN single point with band energies, 2 runs (8 atoms, 75 k-points): 9 s (bands at 3 k-points) and 17 s (bands at 58 k-points) on 4 vCPUs (AMD EPYC).", "r²SCAN+SOC single point with band energies, 3 runs (8 atoms, 75 k-points): from 11 s (bands at 30 k-points) to 15 s (bands at 52 k-points) on 16 vCPUs (AMD EPYC), summing to 37 s.", "r²SCAN+SOC single point with band energies (8 atoms, 75 k-points, bands at 117 k-points): 2.4 min on 4 vCPUs (Intel Xeon).", "BoltzTraP2, band interpolation and Boltzmann transport, 3 runs (8 atoms, 7 bands): from 14 s (193 irreducible k-points) to 20 s (122 irreducible k-points) on 4 vCPUs (Intel Xeon), summing to 50 s.", "BoltzTraP2, band interpolation and search for valleys (8 atoms, 7 bands, 82 irreducible k-points): 2 s on 4 vCPUs (AMD EPYC).", "Together these used 26 vCPU-minutes."]}}